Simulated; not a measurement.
{"formula": "ThNBr", "space_group": "P4/nmm", "property": "point defect", "of": {"defect": "N vacancy"}, "method": {"name": "HSE06 supercell at one k-point, with the atoms held where r²SCAN+rVV10 left them after a search in PBEsol, and corrected for its size", "program": "VASP 6.6.1, with our DFT code for the band gap and the permittivities, and pydefect 0.10.1 for the correction", "known_error": "Seven anion vacancies' levels were 0.5 eV from measured ones on average."}, "notes": ["Charges from +3 to +1 were calculated, in a supercell of 48 atoms whose images lie 11.2 Å apart. There, at one mean-value k-point, away from Γ, VASP relaxed five defect structures with PBEsol, and then, with r²SCAN+rVV10, the best at each charge that the defect held. A relaxation stops, often at its first step in the second functional, once it is predicted to gain under 4 meV more in the first or 8 meV in the second, and that gain is counted. One that runs out of steps may have up to 50 meV left. The size correction (after Kumagai and Oba) uses a static permittivity of 11 to 25 by axis.", "VASP then ran HSE06 on three of the defect's structures and on the perfect cell, with the atoms held. Those are the states that were stable in r²SCAN or might become so, and the hybrid hasn't tested any other charge. The valence-band top is the perfect cell's highest level, moved by r²SCAN's step from its k-point to the true top, and the gap of 3.6 eV is HSE06's by our DFT code. These values leave out spin–orbit coupling, which hardly changes the ground state's gap.", "The remaining notes are on the crystal's structure and ground state.", "The gap in r²SCAN+rVV10 is typically 20 to 30% too narrow, by our tests."], "caution": "Some of these results are doubtful; see the notes after them.", "values": {"host_band_gap_eV": 3.63, "stable_charges": [3, 2, 1, 0], "further_charges_may_be_stable": true, "transition_levels": [{"charges": "+3/+2", "above_valence_band_eV": 1.28, "below_conduction_band_eV": 2.35}, {"charges": "+2/+1", "above_valence_band_eV": 2.11, "below_conduction_band_eV": 1.52}, {"charges": "+1/0", "above_valence_band_eV": null, "below_conduction_band_eV": null}]}, "structure": {"origin_choice": 2, "cell": {"a": 4.093, "c": 7.585}, "sites": [["Th", "2c", 0.25, 0.25, 0.1514], ["N", "2a", 0.75, 0.25, 0], ["Br", "2c", 0.25, 0.25, 0.6334]], "relaxed_in": "r²SCAN+rVV10", "starting_structure": "a calculated one from the Materials Project"}, "ground_state": {"method": "r²SCAN+rVV10", "program": "our DFT code", "energy_above_hull_meV_per_atom": 0, "magnetic_order": "none"}, "notes_on_the_results": {"notes": ["As the Fermi level rises through the gap, the defect's charge goes from +3 to +2, then +1, then 0. (+3/+2) lies 1.28 eV above the valence-band top and 2.35 eV below the conduction-band bottom. (+2/+1) lies 2.11 eV above the valence-band top and 1.52 eV below the conduction-band bottom. (+1/0) isn't settled: at a charge of 0, its electron might trap itself in so polar a crystal, and no distortion that would trap it was calculated. It isn't known whether the defect can turn negative.", "Counting from the valence-band top, the study from r²SCAN+rVV10's energies, in the same gap, has (+3/+2) at 1.26 eV; (+2/+1) at 2.18 eV; (+1/0) not settled.", "At a charge of +3, its 4 nearest Th (at first 2.35 Å away) move about 0.25 Å outwards. At a charge of +2, with one unpaired electron and 83% of the atoms' spin on four Th, its 4 nearest Th (at first 2.35 Å away) move about 0.15 Å outwards. At a charge of +1, its 4 nearest Th (at first 2.35 Å away) move about 0.05 Å outwards.", "Much of the conduction-band bottom lies on Th, whose 5f levels r²SCAN+rVV10 misplaces, so the defect's levels are less sure than usual.", "HSE06 often makes so wide a gap too narrow, by a few tenths of an eV or, in the widest, by over 2 eV, so levels may lie further from one edge or both than is given, and one just inside the true gap may be missed.", "The remaining notes are on the crystal's structure and ground state.", "The crystal's strongest bonds, judged by their lengths, formed layers before its relaxation, and now form a three-dimensional network."]}, "run_times": {"this_property": ["Our DFT code, r²SCAN single point, 2 runs (6 atoms): 5 s (64 k-points) and 7 s (294 k-points) on 4 vCPUs (AMD EPYC).", "Our DFT code, r²SCAN single point with band energies, 2 runs (6 atoms, 64 k-points): 6 s (bands at 10 k-points) and 8 s (bands at 67 k-points) on 4 vCPUs (AMD EPYC).", "Our DFT code, HSE06 single point with band energies (6 atoms, 64 k-points, bands at 1 k-point): 24 s on 16 vCPUs (AMD EPYC).", "Our DFT code, r²SCAN single point with band energies (6 atoms, 144 k-points, bands at 4 k-points): 8 s on 4 vCPUs (AMD EPYC).", "Our DFT code, r²SCAN DFPT Γ-point phonons, permittivity and Born charges with their ground state (6 atoms, 64 k-points, further k-points of its own for the field's response): 33 s on 4 vCPUs (AMD EPYC).", "pydefect, finite-size charge corrections, 11 runs: 2 to 3 s each on 4 vCPUs, summing to 23 s.", "Its runs, timed or not, include those on the perfect crystal, and the semilocal search for the defect's structures."]}}